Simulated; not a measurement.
{"material": "amorphous W₆₄Mo₃₆", "nominal_atomic_percent": {"Mo": 36.0, "W": 64.0}, "how_its_cells_were_made": "The learned potential PET-MAD-S 1.6 cooled 6 melts of about 100 atoms (starting temperature 2800 to 3300 K) at 73 to 240 K/ps, with its pressure corrected to DFT's, to 45% of their starting temperature, and then to 300 K in a few ps. VASP, in r²SCAN at one k-point, without spin, then relaxed each glass's atoms and volume at 0 K. So fast a quench leaves more disorder than a real glass has, and the composition may really crystallise or unmix.", "cell": "Number 2 of 5. One cell's values scatter about the glass's.", "atoms_in_the_cell": {"Mo": 36, "W": 64}, "structure": {"method": "A learned potential's quench, relaxed in r²SCAN by VASP.", "cubic_cell_side_angstrom": 11.79, "positions_angstrom": {"Mo": [[1.52, 5.17, 2.18], [9.89, 8.44, 10.44], [3.44, 10.56, 2.75], [7.89, 6.66, 3.81], [9.32, 3.59, 6.79], [10.02, 6.3, 8.07], [4.57, 5.3, 0.92], [7.0, 2.33, 9.06], [10.17, 6.15, 5.37], [10.94, 1.52, 5.97], [4.18, 11.42, 0.11], [10.09, 3.71, 9.66], [5.32, 9.61, 8.24], [0.4, 11.19, 3.6], [1.19, 8.57, 10.96], [2.0, 9.17, 4.52], [3.22, 9.91, 9.87], [6.29, 10.3, 1.57], [7.28, 3.94, 11.12], [4.96, 8.51, 3.62], [9.4, 3.18, 0.94], [7.45, 10.42, 6.54], [1.8, 2.13, 7.23], [10.21, 10.67, 7.86], [6.16, 11.39, 3.97], [3.75, 8.86, 0.89], [7.67, 5.11, 8.75], [3.34, 6.68, 2.93], [8.37, 3.97, 3.91], [1.49, 10.9, 0.37], [7.66, 5.79, 6.3], [3.6, 7.16, 5.83], [8.58, 10.75, 0.18], [4.69, 4.97, 9.79], [9.44, 5.85, 11.13], [5.51, 5.22, 4.01]], "W": [[8.94, 8.33, 6.04], [8.11, 8.21, 8.55], [0.81, 11.42, 6.36], [2.36, 4.86, 5.1], [10.74, 11.01, 10.43], [11.7, 4.51, 0.02], [10.98, 9.63, 1.02], [6.18, 7.88, 5.99], [8.78, 1.08, 7.62], [6.01, 7.48, 1.49], [0.21, 1.82, 11.22], [0.18, 8.83, 8.55], [3.46, 0.15, 7.62], [6.7, 0.81, 11.59], [11.46, 4.17, 4.54], [4.41, 7.51, 10.72], [7.02, 6.74, 10.94], [9.12, 10.86, 2.74], [0.25, 2.87, 2.1], [10.21, 5.43, 2.44], [9.83, 10.88, 5.23], [11.3, 1.63, 8.59], [1.32, 2.2, 4.57], [7.82, 11.03, 9.26], [7.8, 1.23, 2.15], [5.3, 0.16, 9.48], [7.52, 9.17, 3.85], [11.52, 8.87, 5.81], [5.84, 2.31, 4.11], [3.98, 2.85, 5.86], [2.8, 7.28, 8.68], [2.66, 3.38, 0.49], [11.42, 7.04, 0.75], [1.5, 3.54, 9.76], [2.6, 4.79, 7.82], [10.74, 0.52, 1.21], [3.46, 3.33, 3.11], [2.39, 9.42, 7.15], [1.16, 11.36, 9.08], [10.38, 8.41, 3.41], [4.38, 2.67, 8.45], [4.89, 2.64, 11.04], [11.77, 4.17, 7.28], [5.86, 0.7, 6.6], [6.76, 3.23, 6.44], [5.83, 7.08, 8.46], [9.13, 1.47, 10.75], [10.12, 1.86, 3.56], [7.6, 5.39, 1.53], [2.78, 1.18, 10.3], [6.2, 3.28, 1.68], [1.41, 8.52, 2.04], [2.1, 1.03, 1.94], [4.59, 10.07, 5.68], [8.1, 1.16, 5.0], [0.33, 6.14, 9.62], [3.29, 0.48, 4.72], [2.26, 6.06, 11.4], [6.32, 9.44, 10.83], [8.66, 8.13, 1.27], [4.99, 5.2, 6.83], [0.67, 6.74, 4.08], [0.96, 6.74, 6.8], [4.84, 1.1, 2.06]]}}, "density": {"method": "The volume that VASP's r²SCAN gave after the learned potential's quench.", "known_error": "Against 31 measured amorphous metals it was 3% high on average, and its root-mean-square error in a change was 9%.", "g_per_cm3": 15.4}, "resistivity": {"method": "Calculated by the Kubo–Greenwood formula, in r²SCAN without spin, by our plane-wave PAW DFT code, at 500 eV on a shifted 3×3×3 mesh. The formula's delta function is broadened to a half-width of 0.1 eV at 1/e of its height. The conductivity is averaged over the axes. The structure is VASP's relaxed one, with no thermal motion, so the temperature enters only by the Fermi function. Spin–orbit coupling, localisation beyond the cell, and a real sample's impurities, voids and surfaces are left out.", "known_error": "It narrowly missed our bar on 93 measured amorphous metals with under 40% of Mn, Fe and Co. It was about 10% low on average, and the root-mean-square error of the logarithm was 26% (32% among films), against 53% for one constant. By a split made afterwards, the 71 that are based on transition metals give 21% against 28%, with 83% of clearly different pairs in the right order, where our bar is 85%. All ten that measure over 300 µΩ cm came out at 0.4 to 0.7 of that. Only one of the 93 held nitrogen, and none was a boride or phosphide of an early transition metal.", "cautions": ["Some of these results are doubtful; see the notes after them."], "at_300_k_microohm_cm": 131.0, "at_other_broadenings_microohm_cm": {"0.05 eV": 138.0, "0.2 eV": 125.0, "0.4 eV": 119.0}, "notes_on_the_results": {"cautions": ["In this cell, Bragg reflections are stronger than in most of our glasses, and such partial order can lower the resistivity.", "In this cell, the program found no broadening at which the conductivity is level at 300 K.", "Among the checked alloys that were calculated at 100 to 200 µΩ cm, one constant did as well as this method (22%), so a small difference from another such alloy may not be real."]}}, "density_of_states": {"method": "Our sums over the same levels, in r²SCAN without spin, by our plane-wave PAW DFT code, each broadened by exp(−x²/s²) with s = 0.15 eV, and counting both spins.", "known_error": "It wasn't checked against measurements. A measured Sommerfeld coefficient is larger than the bare one, by the electrons' coupling to vibrations and spins.", "at_the_fermi_level_per_ev_and_atom": 0.7}, "run_times": ["r²SCAN ground state and Kubo–Greenwood sums in our DFT code (100 atoms): 304 s on 16 vCPUs (AMD EPYC)."]}